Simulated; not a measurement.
{"formula": "Na3ScAl2Se6", "space_group": "C2/m", "property": "electric field gradients and quadrupole couplings", "method": {"name": "r²SCAN", "program": "dft", "known_error": "In our tests on 74 crystals, 83 quadrupole couplings of various elements lay typically 10% from the measured ones, and within 25% four times in five, though small ones can be far off."}, "notes": ["The gradients are for atoms at rest. Vzz is the tensor's principal value of largest size. A coupling is the size of eQVzz/h, for the isotope's tabulated quadrupole moment Q (Stone, IAEA, INDC(NDS)-0833, 2021). A site's number counts its element's sites in the structure's order.", "The remaining notes are on the crystal's structure and ground state.", "The gap in r²SCAN is typically 20 to 30% too narrow, by our tests."], "values": {"sites": {"Na1": {"Vzz_1e21_V_per_m2": -0.55, "asymmetry": 0.19, "isotope": "23Na", "quadrupole_coupling_size_MHz": 1.38, "highest_NQR_line_MHz": 0.696}, "Na2": {"Vzz_1e21_V_per_m2": -0.39, "asymmetry": 0.55, "isotope": "23Na", "quadrupole_coupling_size_MHz": 0.977, "highest_NQR_line_MHz": 0.512}, "Sc": {"Vzz_1e21_V_per_m2": 0.52, "asymmetry": 0.05, "isotope": "45Sc", "quadrupole_coupling_size_MHz": 2.79, "highest_NQR_line_MHz": 0.598}, "Al": {"Vzz_1e21_V_per_m2": -0.07, "asymmetry": 0.47, "Vzz_axis": "at 43° to its shortest bond (to Se)", "isotope": "27Al", "quadrupole_coupling_size_MHz": 0.247, "highest_NQR_line_MHz": 0.071}, "Se1": {"Vzz_1e21_V_per_m2": -7.77, "asymmetry": 0.59}, "Se2": {"Vzz_1e21_V_per_m2": -7.9, "asymmetry": 0.63}}}, "structure": {"cell": {"a": 6.614, "b": 11.459, "c": 7.222, "beta": 107.82}, "sites": [["Na", "2a", 0, 0, 0], ["Na", "4g", 0, 0.337, 0], ["Sc", "2d", 0, 0.5, 0.5], ["Al", "4h", 0, 0.1673, 0.5], ["Se", "4i", 0.2218, 0, 0.7089], ["Se", "8j", 0.244, 0.3261, 0.7093]], "relaxed_in": "r²SCAN", "starting_structure": "a calculated one from the Alexandria database"}, "ground_state": {"method": "r²SCAN", "program": "dft", "energy_above_hull_meV_per_atom": 56, "magnetic_order": "none"}, "notes_on_the_results": {"notes": ["By Löwdin's projections, Al's p orbital along the axis of Vzz holds 0.59 electrons, and the two across it 0.57 each on average. These counts move charge from anions to cations, so they compare only between sites with like neighbours, and to about 0.03 electron. In our tests an imbalance of under 0.2 electron followed the gradient poorly."]}, "run_times": {"this_property": ["r²SCAN single point with electric field gradients (12 atoms, 180 k-points): 26 s on 4 vCPUs (Intel Xeon).", "r²SCAN single point (12 atoms, 180 k-points): 35 s on 4 vCPUs (Intel Xeon).", "Together these used 4.1 vCPU-minutes."]}}